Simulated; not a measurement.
{"formula": "SrTiRh", "space_group": "P4/nmm", "property": "optical response and colour of a metal", "method": {"name": "r²SCAN", "program": "dft", "known_error": "In our tests on 21 metals, its reflectance near 633 nm missed the measured one by 4 percentage points in the median, but by 19 to 28 in copper, TiN and AuAl₂, and in an earlier test by 38 in VN."}, "notes": ["The spectrum is that of independent particles, without local fields or spin–orbit coupling. The free electrons' damping isn't calculated, but taken as 0.1 eV. The transitions between bands are smeared by 0.1 eV, and their lifetimes, which would smooth peaks and dips, are left out.", "A reflectance is a flat surface's at normal incidence, and the colour is that of its mirror reflection in daylight. They and ε are means over polarisations. The film is free-standing and has that mean ε, and the sunlight is AM1.5G. The sphere is far smaller than the wavelength, and a value for a range is a mean over photon energy.", "The lowest plasmon is taken as the first energy at which ε₁ rises through zero with an ε₂ under 2, or under 5 if that zero is sharp. The strongest peak of energy loss can lie far higher. Over 8 eV ε₁ often grazes zero, so the plasmon can be many eV wide, and another zero could have counted. Its energy hasn't been tested against measurement."], "values": {"unscreened_plasma_energy_of_free_electrons_eV": 2.59, "least_unscreened_plasma_energy_over_polarisations_eV": 1.38, "polarisation_of_plasmon_and_onset": "across c", "lowest_plasmon_eV": 10.61, "interband_onset_eV": null, "reflectance_percent": {"450 nm": 43, "550 nm": 47, "633 nm": 47, "650 nm": 48}, "permittivity_at_633_nm": {"ε1": 0.94, "ε2": 15}, "interband_ε2": {"0.5 eV": 22, "0.75 eV": 20, "1 eV": 21, "1.25 eV": 24, "1.5 eV": 20, "2 eV": 14, "3 eV": 9.1, "5 eV": 8.3}, "colour_CIELAB": {"L*": 74, "a*": -1, "b*": 4, "C*": 4}, "sunlight_absorbed_by_an_opaque_piece_percent": 51, "daylight_through_a_10_nm_film_percent": 32, "width_of_hyperbolic_range_eV": 0.04, "absorption_of_a_small_sphere_in_water_um2_per_um3": {"400 to 700 nm": 19, "700 to 1350 nm": 6.2}, "mean_interband_ε2_from_800_to_2500_nm": 21}, "structure": {"origin_choice": 2, "cell": {"a": 4.265, "c": 8.713}, "sites": [["Sr", "2c", 0.25, 0.25, 0.3236], ["Ti", "2a", 0.75, 0.25, 0], ["Rh", "2c", 0.25, 0.25, 0.8482]], "relaxed_in": "r²SCAN", "starting_structure": "a calculated one from the Alexandria database"}, "ground_state": {"method": "r²SCAN", "program": "dft", "energy_above_hull_meV_per_atom": 88, "magnetic_order": "none"}, "notes_on_the_results": {"notes": ["The free electrons' plasma energy is 2.59 eV (3.0 across c and 1.4 along c). The plasmon is given for light polarised across c, where the crystal conducts best. That polarisation's ε₁ first rises through zero at 0.71 eV, but with an ε₂ of 21 that is too damped to count as a plasmon. The lowest zero that is sharp, or has little loss, is the plasmon at 10.61 eV. By axis, the lowest plasmons are: none under 8 eV (a zero at 0.71 eV is too damped) across c and 3.07 eV (a zero at 0.19 eV is too damped) along c.", "Up to 8 eV, the mean ε₂ of the transitions between bands has local peaks of 24 at 1.2 eV and 12 at 3.8 eV. For light polarised across c, the ε₂ of the transitions between bands is already over 1 at 0.3 eV, the lowest energy that is looked at, so no onset is given. A clear window, in which it stays under 1 just above the plasmon, is looked for only where the plasmon lies under 5 eV.", "At 633 nm, by axis, ε is 2.8 + 13i across c and −2.8 + 20i along c. Depending on the polarisation, it reflects 43% across c and 57% along c, a contrast of 14 points.", "Between 0.5 and 5 eV, a small sphere of it in water absorbs with its most prominent peak at 2.96 eV, where its cross-section for each volume is 32 μm² per μm³ and ε is −2.1 + 5.4i for the polarisation that absorbs most. By 5 eV that cross-section has risen further, to 67. The sphere's plasmon needs ε₁ near −3.5 and a small ε₂.", "From 1.82 eV to 3.07 eV, ε₁ is negative for one polarisation and positive for another, and that is the widest of several such stretches. But to count as hyperbolic it has to be larger in size than ε₂ in both, and no such range is 0.05 eV wide. Within that stretch it comes nearest at 2.96 eV, where ε is 4.0 + 11i across c and −2.1 + 5.4i along c."]}, "run_times": {"this_property": ["r²SCAN single point with independent-particle optics (6 atoms, 384 k-points, 192-point k-mesh for the optics, 114 bands, k·p interpolation between the k-points): 58 s on 4 vCPUs (AMD EPYC)."]}}